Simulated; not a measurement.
{"material": "amorphous SiO₂/largely crystalline HfO₂ with an oxide layer of 50% Sc and 50% Sr", "family": "dipole layers between amorphous silica and largely crystalline hafnia", "design": {"dopant": "Sr", "codopant": "Sc", "share": 50}, "added_cations_1e14_per_cm2": {"Sc": 3.63, "Sr": 3.63}, "method": "Learned potentials made this structure. NEP89 quenched the two films, and PET-MAD relaxed them, and then, with every mass set to 25 u, melted the middle of the stack at 5000 K, held it at 3200 K for 4.5 ps, cooled it to 1400 K in 9 ps and then to 100 K, and relaxed it. r²SCAN at 500 eV (PAW, Γ point, dipole correction) then relaxed it for up to 12 steps, towards 0.12 eV/Å. Atoms tagged 0 stayed where the potentials put them, and those tagged 2 moved as one body. The undoped stacks' and crystalline oxides' values were calculated beforehand in the DFT code, with the same PAW files. A threshold shift is the vacuum step of a blank, which is the same stack with a layer of HfO₂, less this stack's.", "check_against_measurements": "This method missed its check: for six elements, differences between mean shifts were 0.32 V off, where 0.25 was allowed and predicting no change gives 0.44. That supports a large change's direction, and not its size. The other quantities are unchecked. Measured with Sc alone, in other stacks: −0.05 V for a whole film of its oxide, with fixed charge taken out (Adachi et al., ECS Transactions 11(4), 157, 2007). Measured with Sr alone, in other stacks: the most negative of five caps of unknown dose (Kirsch et al., Applied Physics Letters, 2008), whose shifts were 0.25 to 0.6 V in size (Sivasubramani et al., VLSI Symposium 2007).", "limits": "There is no silicon channel, gate metal or fixed charge, and the layer was put at the interface by hand. The potentials have no explicit long-range electrostatics. PET-MAD's energies favour large dipoles more than r²SCAN's do, so it probably exaggerates differences between layers. The slab's free faces can set its gap. The melt's height is fixed by an assumed volume for each oxide, which the added thickness mostly repeats.", "note": "This is one small glass. Its step scatters from glass to glass by 0.6 to 1.2 V, depending on the layer, so only the mean of many is a prediction. A state's shares are as the DFT code divides it among the atoms, and another division would give other shares.", "zero_of_the_shifts": "The blank only adds HfO₂ to HfO₂, which should shift nothing, yet its vacuum step lies 0.26 ± 0.05 V from that of the stack with no layer, for an unknown cause. So the zero of these shifts is unsure by about that much, and those from the blank were mostly more negative than the measured ones.", "threshold_shift_of_all_cells_V": {"mean": -0.715, "standard_error": 0.079, "cells": 128, "mean_from_the_stack_with_no_layer": -0.45}, "r2SCAN": {"vacuum_step_hafnia_less_silica_eV": -0.643, "slab_gap_eV": 4.26, "highest_filled_state_shares": {"Si": 0.0, "O": 0.94, "Hf": 0.04, "Sr": 0.0, "Sc": 0.01}, "lowest_empty_state_shares": {"Si": 0.04, "O": 0.57, "Hf": 0.14, "Sr": 0.21, "Sc": 0.04}, "threshold_shift_V": -0.605, "largest_force_left_eV_per_angstrom": 0.097, "dopants": {"Sc": {"effective_coordination_number": 4.67, "oxygen_bond_angstrom": 2.051, "share_of_its_oxygens_on_Si": 0.44, "share_of_its_oxygens_on_Hf": 0.5}, "Sr": {"effective_coordination_number": 5.1, "oxygen_bond_angstrom": 2.558, "share_of_its_oxygens_on_Si": 0.47, "share_of_its_oxygens_on_Hf": 0.47}}, "Si_O_Si_bridges": 44, "oxygens_on_one_Si": 9, "O_O_bonds": 0}, "structure_from_the_learned_potentials": {"cell_angstrom": [10.5, 10.5, 29.0], "elements": "Si O O O O O O Si O Si O O Si O Si Si O O O O O O O Si O Si Si Si O Si O O Si O Si O O O Si Si O O O O O O Si Si O O O O O O Si Si O O O O O Si Si O O O O Si O Si O Si Hf O O Hf O O Hf Hf Hf O O Hf O O Hf O O O O O O Hf Hf O O Hf O O O O O O O O Hf O O Hf O O Hf Hf O O Hf O O O O O O Hf O Hf O O O Hf O O O Hf Hf Hf Hf O O O O O Hf Hf Sr O O Sr Sr O O O O Sc O O Sc Sr O Sc O Sc", "tags": "111010101010111010011001010101100011111010010110000111001101001101000001211112221112221121212212111211121112221221221211222121111212212121212222111111111111111111", "positions_angstrom": [[6.811, 3.921, 11.765], [2.36, 10.368, 11.353], [0.957, 6.113, 14.042], [4.388, 4.452, 6.178], [3.76, 5.666, 12.732], [7.135, 4.186, 6.11], [2.43, 2.508, 11.865], [8.097, 5.47, 6.486], [5.4, 3.163, 11.429], [2.338, 1.19, 5.922], [6.43, 1.295, 9.918], [5.652, 2.505, 7.555], [5.631, 7.425, 9.731], [7.056, 6.662, 9.896], [10.374, 5.462, 13.012], [0.326, 8.301, 8.547], [8.166, 8.472, 11.886], [5.387, 7.601, 8.155], [7.51, 8.94, 7.089], [6.873, 0.143, 12.233], [2.84, 7.583, 16.065], [2.685, 3.723, 7.89], [7.8, 0.941, 7.679], [1.499, 3.669, 11.091], [9.202, 10.196, 5.533], [6.119, 1.537, 11.518], [0.176, 9.542, 5.864], [3.212, 6.21, 11.335], [9.549, 5.746, 5.785], [3.206, 1.22, 11.145], [9.943, 6.499, 11.801], [5.148, 8.707, 5.893], [6.307, 1.23, 8.327], [0.181, 9.492, 7.479], [1.71, 8.93, 11.062], [6.58, 5.13, 12.772], [9.601, 8.081, 9.616], [4.424, 6.535, 10.313], [7.341, 5.23, 9.199], [5.132, 10.328, 6.15], [9.077, 5.027, 13.846], [1.743, 5.409, 5.95], [5.978, 4.854, 8.391], [2.284, 5.035, 10.685], [0.517, 6.892, 7.757], [3.387, 1.647, 9.595], [5.47, 5.433, 16.242], [0.481, 6.482, 6.183], [0.49, 7.967, 5.397], [2.345, 2.781, 5.464], [3.814, 0.568, 5.604], [5.809, 8.778, 10.612], [1.606, 8.7, 9.459], [0.387, 4.101, 12.178], [2.765, 4.144, 6.32], [6.256, 7.944, 6.825], [7.683, 4.251, 10.428], [5.899, 8.348, 13.254], [8.501, 5.274, 8.061], [4.588, 0.95, 11.91], [6.557, 0.323, 5.487], [7.849, 10.387, 6.418], [6.642, 9.05, 11.99], [0.234, 8.99, 11.767], [1.267, 0.123, 5.292], [1.111, 2.857, 9.713], [5.297, 0.058, 7.775], [2.272, 2.344, 8.635], [1.971, 1.234, 7.505], [5.749, 4.013, 7.001], [7.004, 6.656, 6.206], [9.551, 7.962, 11.251], [10.039, 2.184, 23.272], [4.865, 6.022, 17.619], [7.246, 3.989, 20.066], [8.34, 0.4, 18.271], [9.651, 9.326, 17.914], [3.642, 3.933, 23.699], [2.199, 7.432, 22.177], [4.79, 5.682, 23.265], [0.947, 5.601, 19.561], [6.447, 4.112, 16.241], [4.658, 7.407, 19.645], [10.038, 5.684, 23.281], [6.039, 5.682, 21.68], [6.081, 0.431, 23.647], [0.587, 2.149, 19.585], [1.846, 3.65, 15.425], [8.89, 7.435, 23.708], [4.594, 0.429, 19.929], [8.893, 0.44, 23.707], [9.918, 0.412, 19.836], [8.891, 3.932, 23.703], [4.788, 9.179, 23.271], [0.499, 9.18, 19.566], [0.789, 9.177, 21.696], [1.937, 0.469, 20.048], [8.407, 3.813, 18.307], [1.834, 5.884, 17.767], [0.832, 3.935, 23.645], [7.21, 7.478, 20.01], [4.751, 4.05, 19.604], [9.637, 2.049, 18.012], [3.317, 9.18, 21.883], [7.067, 9.078, 17.965], [10.026, 7.263, 19.417], [3.181, 7.512, 18.086], [8.569, 2.185, 21.883], [0.833, 0.434, 23.646], [7.455, 7.434, 22.174], [7.182, 0.302, 19.971], [3.641, 7.432, 23.698], [10.04, 9.183, 23.283], [5.874, 5.694, 19.543], [8.568, 9.186, 21.896], [3.313, 5.682, 21.882], [3.222, 0.438, 18.436], [0.796, 2.183, 21.69], [9.401, 4.014, 16.462], [1.888, 3.86, 20.08], [0.787, 5.687, 21.694], [3.32, 2.181, 21.889], [6.082, 3.939, 23.646], [5.607, 2.299, 19.642], [3.642, 0.43, 23.702], [5.768, 9.155, 19.581], [10.006, 4.124, 19.415], [1.855, 9.251, 18.041], [4.262, 5.182, 15.179], [7.456, 0.435, 22.179], [2.002, 7.437, 19.97], [8.567, 5.685, 21.893], [6.081, 7.428, 23.642], [8.462, 7.566, 18.191], [7.452, 3.935, 22.174], [0.475, 2.562, 16.327], [4.788, 2.182, 23.278], [4.564, 1.82, 17.809], [6.042, 2.188, 21.695], [7.561, 5.689, 18.072], [0.832, 7.434, 23.655], [6.042, 9.178, 21.689], [2.204, 3.932, 22.173], [2.205, 0.431, 22.175], [0.563, 8.842, 15.905], [2.488, 7.643, 11.637], [7.423, 2.475, 12.312], [5.715, 9.377, 15.691], [3.849, 3.067, 13.841], [1.688, 1.833, 17.854], [4.396, 9.313, 17.874], [6.384, 6.568, 15.461], [5.177, 1.319, 14.907], [2.207, 5.673, 15.569], [7.112, 2.239, 18.264], [7.561, 0.642, 16.285], [5.39, 6.397, 13.596], [8.468, 1.156, 14.032], [0.064, 1.022, 15.251], [8.346, 5.516, 15.566], [9.184, 7.138, 16.339], [6.022, 2.067, 16.423]]}, "structure_after_r2SCAN": {"cell_angstrom": [10.5, 10.5, 29.0], "elements": "Si O O O O O O Si O Si O O Si O Si Si O O O O O O O Si O Si Si Si O Si O O Si O Si O O O Si Si O O O O O O Si Si O O O O O O Si Si O O O O O Si Si O O O O Si O Si O Si Hf O O Hf O O Hf Hf Hf O O Hf O O Hf O O O O O O Hf Hf O O Hf O O O O O O O O Hf O O Hf O O Hf Hf O O Hf O O O O O O Hf O Hf O O O Hf O O O Hf Hf Hf Hf O O O O O Hf Hf Sr O O Sr Sr O O O O Sc O O Sc Sr O Sc O Sc", "tags": "111010101010111010011001010101100011111010010110000111001101001101000001211112221112221121212212111211121112221221221211222121111212212121212222111111111111111111", "positions_angstrom": [[6.908, 3.845, 11.738], [2.376, 10.397, 11.306], [1.058, 6.136, 13.957], [4.388, 4.452, 6.178], [3.711, 5.731, 12.838], [7.135, 4.186, 6.11], [2.571, 2.507, 11.83], [8.097, 5.47, 6.486], [5.487, 3.074, 11.465], [2.338, 1.19, 5.922], [6.484, 1.272, 9.904], [5.652, 2.505, 7.555], [5.685, 7.414, 9.725], [7.092, 6.621, 9.891], [10.501, 5.476, 12.912], [0.326, 8.301, 8.547], [8.248, 8.397, 11.928], [5.387, 7.601, 8.155], [7.51, 8.94, 7.089], [6.984, 0.084, 12.176], [3.405, 7.395, 15.743], [2.685, 3.723, 7.89], [7.8, 0.941, 7.679], [1.633, 3.67, 11.087], [9.202, 10.196, 5.533], [6.209, 1.469, 11.515], [0.176, 9.542, 5.864], [3.254, 6.243, 11.393], [9.549, 5.746, 5.785], [3.292, 1.206, 11.092], [10.131, 6.499, 11.663], [5.148, 8.707, 5.893], [6.307, 1.23, 8.327], [0.181, 9.492, 7.479], [1.742, 8.952, 11.036], [6.648, 5.112, 12.644], [9.591, 8.129, 9.595], [4.511, 6.568, 10.424], [7.353, 5.19, 9.196], [5.132, 10.328, 6.15], [9.142, 5.052, 13.617], [1.743, 5.409, 5.95], [5.978, 4.854, 8.391], [2.405, 5.044, 10.681], [0.517, 6.892, 7.757], [3.435, 1.646, 9.544], [5.828, 5.212, 16.047], [0.481, 6.482, 6.183], [0.49, 7.967, 5.397], [2.345, 2.781, 5.464], [3.814, 0.568, 5.604], [5.941, 8.798, 10.525], [1.619, 8.682, 9.445], [0.516, 4.083, 12.157], [2.765, 4.144, 6.32], [6.256, 7.944, 6.825], [7.724, 4.155, 10.36], [5.947, 8.281, 13.146], [8.501, 5.274, 8.061], [4.664, 0.853, 11.845], [6.557, 0.323, 5.487], [7.849, 10.387, 6.418], [6.724, 9.001, 11.933], [0.261, 9.028, 11.742], [1.267, 0.123, 5.292], [1.157, 2.857, 9.736], [5.297, 0.058, 7.775], [2.272, 2.344, 8.635], [1.971, 1.234, 7.505], [5.749, 4.013, 7.001], [7.004, 6.656, 6.206], [9.616, 7.952, 11.218], [10.558, 2.012, 22.984], [5.247, 5.766, 17.438], [7.763, 3.816, 19.78], [8.834, 0.237, 17.997], [10.142, 9.157, 17.647], [4.161, 3.76, 23.411], [2.718, 7.259, 21.889], [5.309, 5.509, 22.977], [1.445, 5.442, 19.272], [6.86, 3.948, 16.014], [5.166, 7.253, 19.37], [10.557, 5.511, 22.993], [6.558, 5.51, 21.392], [6.6, 0.258, 23.358], [1.106, 1.997, 19.291], [2.159, 3.564, 15.152], [9.409, 7.262, 23.42], [5.082, 0.25, 19.652], [9.412, 0.268, 23.419], [10.423, 0.252, 19.538], [9.41, 3.76, 23.414], [5.307, 9.006, 22.983], [1.012, 9.023, 19.272], [1.308, 9.004, 21.408], [2.442, 0.304, 19.748], [8.889, 3.641, 18.036], [2.25, 5.78, 17.43], [1.352, 3.762, 23.357], [7.71, 7.308, 19.734], [5.266, 3.863, 19.4], [10.122, 1.898, 17.745], [3.836, 9.008, 21.595], [7.555, 8.95, 17.707], [10.537, 7.099, 19.138], [3.678, 7.34, 17.801], [9.088, 2.012, 21.595], [1.352, 0.261, 23.357], [7.974, 7.261, 21.886], [7.686, 0.153, 19.699], [4.16, 7.259, 23.41], [10.559, 9.01, 22.994], [6.36, 5.515, 19.283], [9.087, 9.013, 21.608], [3.832, 5.509, 21.594], [3.715, 0.279, 18.135], [1.315, 2.01, 21.402], [9.779, 3.835, 16.151], [2.392, 3.696, 19.777], [1.306, 5.514, 21.406], [3.839, 2.008, 21.601], [6.601, 3.766, 23.358], [6.115, 2.111, 19.367], [4.161, 0.257, 23.414], [6.25, 8.999, 19.315], [10.522, 3.977, 19.088], [2.343, 9.075, 17.728], [4.616, 4.907, 15.022], [7.975, 0.262, 21.891], [2.526, 7.261, 19.673], [9.086, 5.512, 21.604], [6.6, 7.256, 23.353], [8.939, 7.426, 17.961], [7.972, 3.762, 21.886], [0.867, 2.395, 16.051], [5.307, 2.009, 22.99], [5.062, 1.668, 17.56], [6.561, 2.016, 21.407], [8.038, 5.529, 17.786], [1.351, 7.261, 23.367], [6.561, 9.005, 21.4], [2.723, 3.759, 21.885], [2.724, 0.258, 21.887], [0.982, 8.614, 15.592], [2.523, 7.685, 11.637], [7.539, 2.407, 12.28], [6.169, 9.232, 15.484], [4.092, 2.804, 13.812], [2.163, 1.657, 17.532], [4.879, 9.14, 17.606], [6.66, 6.427, 15.298], [5.48, 1.09, 14.778], [2.577, 5.566, 15.251], [7.607, 2.052, 17.97], [8.057, 0.487, 15.955], [5.484, 6.333, 13.55], [8.956, 0.945, 13.665], [0.518, 0.88, 14.93], [8.633, 5.402, 15.432], [9.531, 7.041, 16.076], [6.516, 1.89, 16.141]]}, "run_times": ["melt and quench of 2 cells with the learned potential PET-MAD, 64 runs (162 atoms): 1,805 to 4,701 s each on 4 vCPUs (AMD EPYC, Intel Xeon).", "r²SCAN relaxation, 128 runs (162 atoms): 118 to 1,779 s each on 16 vCPUs (AMD EPYC, Intel Xeon).", "HSE06 single point, 4 runs (162 atoms): 430 to 992 s each on 16 vCPUs (AMD EPYC, Intel Xeon)."]}